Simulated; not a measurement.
{"formula": "Ba2InTaO6", "space_group": "Fm-3m", "property": "point defect", "of": {"defect": "In vacancy"}, "method": {"name": "r²SCAN supercell at one k-point, searched from several starting structures in PBEsol, corrected for its size, and set against HSE06's band edges", "program": "VASP 6.6.1, with our DFT code for the band edges and the permittivity, and pydefect 0.10.1 for the correction"}, "notes": ["At a charge of −1 or above, the vacancy's holes can bond the anions around it in many ways. So further starting structures brought those anions together, or moved one towards the empty site. The most promising new structures, if any, were also relaxed in r²SCAN, and count where it finds them clearly lower. A still lower one isn't ruled out.", "The remaining notes are on the crystal's structure and ground state.", "In a wide-gap oxide of Ti, V, Nb, Ta, Mo or W, the gap in r²SCAN is typically 0 to 15% below the measured edge of absorption, by our tests."], "caution": "Some of these results are doubtful; see the notes after them.", "structure": {"cell": {"a": 8.305}, "sites": [["Ba", "8c", 0.25, 0.25, 0.25], ["In", "4a", 0, 0, 0], ["Ta", "4b", 0.5, 0.5, 0.5], ["O", "24e", 0.2604, 0, 0]], "relaxed_in": "r²SCAN", "starting_structure": "a calculated one from the Materials Project"}, "values": {"host_band_gap_eV": 5.88, "stable_charges": null, "transition_levels": [{"charges": "+3/+2", "above_valence_band_eV": 0.56, "below_conduction_band_eV": 5.32}, {"charges": "+2/+1", "above_valence_band_eV": null, "below_conduction_band_eV": null}, {"charges": "+1/0", "above_valence_band_eV": 1.14, "below_conduction_band_eV": 4.74}, {"charges": "0/-1", "above_valence_band_eV": null, "below_conduction_band_eV": null}, {"charges": "-1/-3", "above_valence_band_eV": null, "below_conduction_band_eV": null}], "formation_energy_with_fermi_level_at_valence_band_top_eV": {"+3": null, "+2": null, "+1": 3.51, "0": 4.65, "-1": null, "-3": 8.22}, "formation_energy_with_fermi_level_in_mid_gap_eV": -0.6, "growth_for_these_energies": {"favours_the_defect": "most", "chemical_potentials_from_elements_at_0_K_eV": {"In": -3.91}, "in_equilibrium_with": ["O₂ gas at 1000 K and 1 bar", "solid Ba₄Ta₂O₉ from the Materials Project"]}, "opposite_growth": {"chemical_potentials_from_elements_at_0_K_eV": {"In": 0.0}, "in_equilibrium_with": ["elemental In"], "adds_to_formation_energy_eV": 3.91}, "unpaired_electrons": {"+3": 0, "+2": 1, "+1": 0, "0": 1, "-1": 0, "-3": 0}}, "ground_state": {"method": "r²SCAN", "program": "our DFT code", "energy_above_hull_meV_per_atom": 0, "magnetic_order": "none"}, "notes_on_the_results": {"notes": ["Charges from +3 to −3 were calculated, in a supercell of 60 atoms whose images lie 10.2 Å apart. There, at one mean-value k-point, away from Γ, VASP relaxed 34 defect structures with PBEsol, and then, with r²SCAN, the best at each charge that the defect held. A relaxation stops, often at its first step in the second functional, once it is predicted to gain under 4 meV more in the first or 8 meV in the second, and that gain is counted. One that runs out of steps may have up to 50 meV left. The size correction (after Kumagai and Oba) uses a static permittivity of 26.", "Aligned by the mean electrostatic potential, HSE06's valence-band top lies 0.76 eV below r²SCAN's, and its conduction-band bottom 0.33 eV above r²SCAN's, whose gap is 4.79 eV with the supercell's settings. These values leave out spin–orbit coupling, which narrows the ground state's gap by 0.05 eV. Unless it is said below, a deep level stays put while those edges move, so its depth changes by that edge's shift.", "At a charge of −3, its 6 nearest O (at first 2.16 Å away) move about 0.1 Å outwards. At a charge of 0, with one unpaired electron and 87% of the atoms' spin on two O, one O atom nearby moves 1.6 Å, and then has 1 O at 1.35 Å. At a charge of +1, one O atom nearby moves 1.9 Å, into the empty site, and then has 2 O at 1.48 Å. At a charge of +2, with one unpaired electron and 85% of the atoms' spin on three O, one O atom nearby moves 1.8 Å towards the site, and then has 2 O at 1.37 Å. At a charge of +3, one O atom nearby moves 2.1 Å, into the empty site, and then has 2 O at 1.42 to 1.49 Å, while one other O atom moves 1.6 Å, and 4 atoms have between them formed 3 O–O bonds of 1.42 to 1.49 Å.", "At a charge of +1 the defect can capture an electron from the conduction-band bottom, which frees 4.74 eV. Its luminescence isn't settled, since the defect has no clear centre, which the size correction needs for a change of charge with the atoms held, so these numbers are only for information. The atoms then move, and give 3.75 eV to phonons, so the emission peaks at 0.98 eV. Of that relaxation, 0.50 eV is the correction for the cell's size, mostly for the ions' polarisation beyond it. The motion and its forces are only those within the cell. By the forces that set off that motion, the phonons' mean energy is 44 meV, and so the Huang–Rhys factor is 85. That makes the band 0.96 eV wide at half its height in the cold, and 1.15 eV at 300 K. The two states' parabolas cross 0.06 eV up, which is the classical barrier to capture without light. Any error in HSE06's gap passes into these energies.", "Where this defect's charge is +3, +2 or +1, an atom has left its site, or a carrier lies some way off, so the defect has no clear centre. The size correction's point charge is then put at whichever of several places, among the defect's parts, makes the correction largest. One point charge describes so extended a defect only roughly, so those energies and their levels are less sure.", "The closed shell at a charge of −1 came out unstable beside a stable open one, from whose structure it wasn't started. So a lower form or spin of it may have been missed, and its energy and levels aren't settled. With the Fermi level at the valence-band top, Ta on In's site and a distant vacancy of Ta together may cost less, so there this vacancy may turn into such a pair.", "These numbers aren't settled, and are only for information. The charges that came out stable are +3, +2, +1, 0 and −3. With the Fermi level at the valence-band top, the formation energy came out at 6.70 eV at a charge of −1. Counted from the valence-band top, the runs put the level (0/−3) at 1.19 eV.", "With the Fermi level at the valence-band top, the formation energy is 7.25 eV at a charge of −2. By these runs that charge is never stable.", "O₂ is taken as no richer than at 1000 K and 1 bar, and all else is at 0 K. With the Fermi level less than 3.14 eV below the conduction-band bottom its energy is below zero, so it would form until it had pushed the Fermi level back.", "The level (+3/+2) lies inside r²SCAN's own valence band, and would leave the gap if it moved with that edge to HSE06's. The charge +1 is stable by only 0.01 eV, which is within this method's error, so it may not be stable at all. Its structure at a charge of −1 isn't described here, and may differ by bonds that are broken or made. Only the nearest neighbours are listed, so longer bonds may be left out. In such a compound of Ta, HSE06's gap may be too wide as well as too narrow, and the levels' depths err with it. The edges' error also passes into the formation energies of charged states, and of those with a shallow or localised carrier.", "At one or more charges, the potentials at the distant atoms, on which the correction for the supercell's size is aligned, disagree among themselves. So that correction is unusually uncertain there, and the values that it's likeliest to spoil aren't given."], "on_the_method": {"known_error": "This sort of defect wasn't checked systematically, but donors' levels deeper than 0.1 eV were 0.4 eV from measured ones on average, and anion vacancies' 0.6 eV; formation energies were 0.5 eV off for Schottky and Frenkel pairs, nearly all in halides, and a like calculation of neutral oxygen vacancies was 0.8 eV off."}}, "run_times": {"this_property": ["Our DFT code, HSE06 single point with band energies (10 atoms, 4×4×4 k-mesh, bands at 1 k-point): 33 s on 16 vCPUs (Intel Xeon).", "Our DFT code, r²SCAN single point with band energies (10 atoms, 5×5×5 k-mesh, bands at 4 k-points): 6 s on 4 vCPUs (Intel Xeon).", "Our DFT code, r²SCAN DFPT Γ-point phonons, permittivity and Born charges with their ground state (10 atoms, 4×4×4 k-mesh, further k-points of its own for the field's response): 30 s on 4 vCPUs (AMD EPYC).", "pydefect, finite-size charge corrections, 42 runs: 1 to 3 s each on 4 vCPUs, summing to 86 s.", "Its runs, timed or not, include those on the perfect crystal, and any on an element, but not those behind its hull of competing phases."]}}